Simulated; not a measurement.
{"formula": "BaMn(CO3)F2", "space_group": "P6_3/m", "property": "band gap and magnetic moments under pressure", "method": {"name": "r²SCAN+U (U = 1.7 eV on Mn), from cells of slightly less and more volume with the shape and atoms relaxed, at 0 K", "program": "dft", "known_error": "In our tests of r²SCAN on nine mostly stiff crystals without moments, the gap's dE/d ln V was on average 1.0 eV from the measured one and its dE/dP 7 meV per GPa, though a soft crystal's error per GPa can be many times that, and those tests say nothing of a magnet's slopes."}, "notes": ["The remaining notes are on the crystal's structure and ground state.", "In our tests on oxides of divalent Mn or Ni, the gap in r²SCAN with a U was mostly too narrow, by up to 1.8 eV.", "r²SCAN+U can choose the wrong magnetic order, or give one to a crystal that really has none."], "values": {"gap_slope_with_pressure_meV_per_GPa": -24.4, "gap_slope_with_log_volume_eV": 1.56, "least_direct_gap_slope_with_log_volume_eV": 1.34, "log_moment_slope_with_log_volume": 0.02, "hydrostatic_bulk_modulus_GPa": 63.8}, "structure": {"cell": {"a": 4.916, "c": 9.856}, "sites": [["Ba", "2b", 0, 0, 0], ["Mn", "2c", "1/3", "2/3", 0.25], ["C", "2d", "2/3", "1/3", 0.25], ["O", "6h", 0.373, 0.128, 0.25], ["F", "4f", "1/3", "2/3", 0.042]], "relaxed_in": "r²SCAN+U (U = 1.7 eV on Mn)", "starting_structure": "a measured one from the Crystallography Open Database"}, "ground_state": {"method": "r²SCAN+U", "program": "dft", "energy_above_hull_meV_per_atom": 7, "band_gap_eV": 4.57, "magnetic_order": "antiferromagnetic"}, "notes_on_the_results": {"notes": ["With 2% less and more volume (steps of 0.02 in ln V), and the shape and atoms relaxed, in the same magnetic order, the pressure changes by +1.35 and −1.20 GPa, which is a bulk modulus of 63.8 GPa. Each 1% of volume changes a by 0.22% and c by 0.56%.", "The r²SCAN+U gap changes by −32 meV when squeezed and by +30 meV when stretched, so dE/d ln V is 1.56 eV and dE/dP is −24.4 meV per GPa.", "The least direct gap changes by −27 meV when squeezed and by +26 meV when stretched, so its dE/d ln V is 1.34 eV and its dE/dP is −21.0 meV per GPa.", "The integral of the spin density's size, which is 0.62 μB per atom, changes by −0.04% when squeezed and by +0.04% when stretched, so d ln m/d ln V is 0.02."]}, "run_times": {"this_property": ["r²SCAN+U relaxation in a fixed cell, 7 runs (32 atoms, 108 k-points, spin-polarised): from 19 s (1 step) to 62 s (4 steps) on 16 vCPUs, summing to 5.3 min.", "r²SCAN+U single point with band energies, 3 runs (32 atoms, 108 k-points, bands at 70 k-points, spin-polarised): 45 to 63 s each on 16 vCPUs (AMD EPYC), summing to 2.7 min.", "Together these used 2.1 vCPU-hours."]}}